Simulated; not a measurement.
{"material": "Rh(001) on BeAl₂O₄(100) (olivine structure)", "family": "metal films on oxides and halides", "design": {"metal": "Rh(001)", "substrate": "BeAl2O4(100)"}, "interface": "Rh(001) on BeAl₂O₄(100) (olivine structure)", "metal_structure": "fcc", "model": "A clean film on a clean face, at 0 K. It is strained to a common cell with at least six of its atoms to a layer, and never to a smaller one or a multiple of that, even where the two lattices match, so it usually meets the face at many different sites. The work of adhesion is the work to part them, or twice the metal's surface energy if that is less. The contact angle follows from it by the Young–Dupré equation.", "method": "r²SCAN+rVV10 with PAW at 450 eV, in the DFT code. The learned potential PET-MAD searched for the face's reconstruction and the film's placing, and DFT relaxed the lowest that it found, with the ceramic's lower half held and the film's outer layers rigid. There is no dipole correction. Each material's crystal and surface energy, and an insulator's band edges, were calculated once beforehand, and aren't among this design's timed runs.", "check_against_measurements": {"summary": "The work of adhesion was compared with published wetting, mostly read at second hand (Harding 1970, Ogino 1973, Li 1992, Gladkikh 2015, and others). Nearly all is of liquid drops, whose works were divided by 0.78, the median ratio of the liquids' measured tensions to the calculated surface energies. On 46 pairs, changes were 0.73 J/m² off, against 0.84 for predicting none, but changes of substrate alone were no better than predicting none, and Fe, Co and Ni on silica came out about 1 J/m² too low. So the least change is supported only for a change of metal. A single contact angle, fitted to all pairs, does better, at 0.60. Pairs that reacted in the laboratory were left out, though some are allowed here, such as Ti on MgO. The angle was not scored, and the height and the barrier are unchecked. Three pairs that were found later, on Y₂O₃ and BaTiO₃, were missed by 0.4 to 0.6 J/m², and leave those figures nearly as they are. Only 16 of the listed crystals were compared, so the rest are unchecked, as are films of Sb, Bi and compounds.", "properties": {"work of adhesion": {"bar": "missed, with an error in a change of 0.73 J/m² where at most 0.45 was allowed, and 73% of signs right where 80% were needed", "least_change_taken_as_resolved": "0.8 J/m²"}}, "failed": {"a work of adhesion's change between two substrates": "an error in a change of 0.68 J/m², against a bar of 0.45 and 0.60 for predicting no change"}}, "work_of_adhesion_J_per_m2": 2.06, "work_to_part_J_per_m2": 2.06, "work_to_part_before_sides_relax_J_per_m2": 2.74, "work_to_part_by_PET_MAD_J_per_m2": 1.44, "given_back_as_sides_relax_J_per_m2": {"film": 0.11, "ceramic": 0.57}, "contact_angle_degrees": 109, "metal_surface_energy_J_per_m2": 3.08, "ceramic_surface_energy_mean_of_both_faces_J_per_m2": 2.44, "first_layer_above_highest_ceramic_atom_angstrom": 1.79, "first_layer_to_nearest_ceramic_atom": {"Rh–Al": {"least_angstrom": 2.45, "mean_angstrom": 2.65, "film_atoms": 10, "film_atoms_near_the_least": 8, "near_means_within_angstrom": 0.35}, "Rh–O": {"least_angstrom": 2.16, "mean_angstrom": 2.53, "film_atoms": 10, "film_atoms_near_the_least": 6, "near_means_within_angstrom": 0.35}, "Rh–Be": {"least_angstrom": 3.11, "mean_angstrom": 3.35, "film_atoms": 10, "film_atoms_near_the_least": 6, "near_means_within_angstrom": 0.35}}, "in_the_top_angstrom_of_a_cell_of_the_bare_face": "4 O, 1 Al and 1 Be", "area_angstrom2": 72.4, "film_principal_strains": [0.0199, -0.011], "angle_as_laid_between_film_shortest_in_plane_bond_and_face_shortest_repeat_degrees": 0.0, "k_mesh": [5, 2, 1], "electron_barrier_with_HSE06_edges_eV": 5.37, "ceramic_HSE06_gap_on_its_mesh_eV": 8.39, "barrier_range_over_the_middle_atoms_eV": 0.49, "barrier_definition": "The bulk's HSE06 conduction edge, lined up on the electrostatic potential at the slab's middle atoms, less the slab's r²SCAN+rVV10 Fermi level. The range is the span of those atoms' line-ups. That span is between single sites of a thin, relaxed slab, and isn't the mean's error. In 173 test designs the innermost atoms alone moved the mean by at most about 0.25 eV.", "bulk_HSE06_and_r2SCAN_edges_seconds_on_16_CPUs": 66, "crystals": ["BeAl₂O₄ is indexed in Pnma, with a = 9.386 Å, b = 5.464 Å, c = 4.415 Å, as DFT relaxed it. It started from the Crystallography Open Database's entry 9005861, which PET-MAD relaxed first."], "structure_relaxed_by_PET_MAD": {"cell_angstrom": [[-5.464, 0.0, 0.0], [0.0, -13.246, 0.0], [0.0, 0.0, 26.712]], "elements": ["Al", "Al", "Al", "O", "O", "O", "O", "O", "O", "Be", "Be", "Be", "O", "O", "O", "O", "O", "O", "Al", "Al", "Al", "Al", "Al", "Al", "O", "O", "O", "O", "O", "O", "Be", "Be", "Be", "O", "O", "O", "O", "O", "O", "Al", "Al", "Al", "Al", "Al", "Al", "O", "O", "O", "O", "O", "O", "Be", "Be", "Be", "O", "O", "O", "O", "O", "O", "Al", "Al", "Al", "Al", "Al", "Al", "O", "O", "O", "O", "O", "O", "Be", "Be", "Be", "O", "O", "O", "O", "O", "O", "Al", "Al", "Al", "Rh", "Rh", "Rh", "Rh", "Rh", "Rh", "Rh", "Rh", "Rh", "Rh", "Rh", "Rh", "Rh", "Rh", "Rh", "Rh", "Rh", "Rh", "Rh", "Rh", "Rh", "Rh", "Rh", "Rh", "Rh", "Rh", "Rh", "Rh", "Rh", "Rh", "Rh", "Rh", "Rh", "Rh", "Rh", "Rh", "Rh", "Rh", "Rh", "Rh"], "positions_angstrom": [[-4.1, -4.686, 5.519], [-4.1, -0.27, 5.519], [-4.1, -9.101, 5.519], [-0.084, -5.501, 5.5], [-0.084, -1.085, 5.5], [-0.084, -9.916, 5.5], [-2.651, -5.5, 5.5], [-2.651, -1.085, 5.5], [-2.651, -9.916, 5.5], [-1.367, -4.747, 6.069], [-1.367, -0.331, 6.069], [-1.367, -9.162, 6.069], [-1.367, -7.661, 6.333], [-1.367, -3.246, 6.333], [-1.367, -12.077, 6.333], [-4.099, -7.681, 6.449], [-4.099, -3.266, 6.449], [-4.099, -12.097, 6.449], [-0.07, -6.652, 7.04], [-0.07, -2.237, 7.04], [-0.07, -11.068, 7.04], [-2.664, -6.652, 7.04], [-2.664, -2.237, 7.04], [-2.664, -11.068, 7.04], [-1.367, -5.509, 7.7], [-1.367, -1.093, 7.7], [-1.367, -9.924, 7.7], [-4.099, -5.653, 7.851], [-4.099, -1.238, 7.851], [-4.099, -10.069, 7.851], [-4.099, -8.529, 8.078], [-4.099, -4.114, 8.078], [-4.099, -12.945, 8.078], [-5.369, -7.742, 8.639], [-5.369, -3.327, 8.639], [-5.369, -12.158, 8.639], [-2.829, -7.742, 8.64], [-2.829, -3.327, 8.64], [-2.829, -12.158, 8.64], [-1.366, -8.807, 9.202], [-1.366, -4.392, 9.202], [-1.366, -13.223, 9.202], [-4.097, -6.586, 9.645], [-4.098, -2.181, 9.668], [-4.098, -11.011, 9.646], [-0.087, -5.528, 10.212], [-0.087, -1.126, 10.23], [-0.09, -9.956, 10.183], [-2.645, -5.529, 10.211], [-2.646, -1.126, 10.229], [-2.644, -9.956, 10.182], [-1.366, -6.319, 10.822], [-1.366, -1.913, 10.855], [-1.366, -10.739, 10.811], [-1.365, -7.87, 10.915], [-1.365, -3.47, 10.972], [-1.366, -12.294, 10.955], [-4.098, -7.672, 11.154], [-4.098, -3.269, 11.212], [-4.1, -12.107, 11.182], [-5.417, -8.834, 11.742], [-5.424, -4.445, 11.808], [-5.427, -0.002, 11.812], [-2.779, -8.834, 11.741], [-2.771, -4.445, 11.809], [-2.771, -0.003, 11.81], [-1.366, -5.534, 12.382], [-1.368, -1.076, 12.395], [-1.366, -9.884, 12.31], [-4.098, -5.427, 12.564], [-4.1, -0.966, 12.594], [-4.098, -9.808, 12.481], [-4.097, -6.952, 12.76], [-4.099, -2.492, 12.762], [-4.1, -11.302, 12.709], [-5.415, -7.73, 13.329], [-5.428, -3.235, 13.364], [-5.428, -11.987, 13.348], [-2.778, -7.73, 13.328], [-2.769, -3.235, 13.365], [-2.773, -11.988, 13.348], [-1.365, -6.74, 13.666], [-1.366, -2.206, 13.745], [-1.37, -10.952, 13.653], [-5.456, -22.13, 15.418], [-5.484, -19.474, 15.717], [-5.418, -16.895, 15.492], [-5.484, -14.213, 15.634], [-5.408, -24.858, 15.542], [-8.167, -22.133, 15.412], [-8.202, -19.474, 15.714], [-8.231, -16.893, 15.496], [-8.192, -14.212, 15.634], [-8.27, -24.856, 15.542], [-6.839, -23.437, 17.312], [-6.841, -20.84, 17.429], [-6.843, -18.138, 17.441], [-6.838, -15.519, 17.418], [-6.84, -12.863, 17.442], [-4.107, -23.456, 17.358], [-4.107, -20.843, 17.45], [-4.11, -18.114, 17.486], [-4.107, -15.518, 17.43], [-4.108, -12.869, 17.524], [-5.475, -22.144, 19.318], [-5.475, -19.495, 19.318], [-5.475, -16.846, 19.318], [-5.475, -14.196, 19.318], [-5.475, -24.794, 19.318], [-8.207, -22.144, 19.318], [-8.207, -19.495, 19.318], [-8.207, -16.846, 19.318], [-8.207, -14.196, 19.318], [-8.207, -24.794, 19.318], [-6.841, -23.469, 21.212], [-6.841, -20.82, 21.212], [-6.841, -18.17, 21.212], [-6.841, -15.521, 21.212], [-6.841, -12.872, 21.212], [-4.109, -23.469, 21.212], [-4.109, -20.82, 21.212], [-4.109, -18.17, 21.212], [-4.109, -15.521, 21.212], [-4.109, -12.872, 21.212]]}, "structure_relaxed_by_DFT": {"cell_angstrom": [[-5.464, 0.0, 0.0], [0.0, -13.246, 0.0], [0.0, 0.0, 26.712]], "elements": ["Al", "Al", "Al", "O", "O", "O", "O", "O", "O", "Be", "Be", "Be", "O", "O", "O", "O", "O", "O", "Al", "Al", "Al", "Al", "Al", "Al", "O", "O", "O", "O", "O", "O", "Be", "Be", "Be", "O", "O", "O", "O", "O", "O", "Al", "Al", "Al", "Al", "Al", "Al", "O", "O", "O", "O", "O", "O", "Be", "Be", "Be", "O", "O", "O", "O", "O", "O", "Al", "Al", "Al", "Al", "Al", "Al", "O", "O", "O", "O", "O", "O", "Be", "Be", "Be", "O", "O", "O", "O", "O", "O", "Al", "Al", "Al", "Rh", "Rh", "Rh", "Rh", "Rh", "Rh", "Rh", "Rh", "Rh", "Rh", "Rh", "Rh", "Rh", "Rh", "Rh", "Rh", "Rh", "Rh", "Rh", "Rh", "Rh", "Rh", "Rh", "Rh", "Rh", "Rh", "Rh", "Rh", "Rh", "Rh", "Rh", "Rh", "Rh", "Rh", "Rh", "Rh", "Rh", "Rh", "Rh", "Rh"], "positions_angstrom": [[-4.1, -4.686, 5.519], [-4.1, -0.27, 5.519], [-4.1, -9.101, 5.519], [-0.084, -5.501, 5.5], [-0.084, -1.085, 5.5], [-0.084, -9.916, 5.5], [-2.651, -5.5, 5.5], [-2.651, -1.085, 5.5], [-2.651, -9.916, 5.5], [-1.367, -4.747, 6.069], [-1.367, -0.331, 6.069], [-1.367, -9.162, 6.069], [-1.367, -7.661, 6.333], [-1.367, -3.246, 6.333], [-1.367, -12.077, 6.333], [-4.099, -7.681, 6.449], [-4.099, -3.266, 6.449], [-4.099, -12.097, 6.449], [-0.07, -6.652, 7.04], [-0.07, -2.237, 7.04], [-0.07, -11.068, 7.04], [-2.664, -6.652, 7.04], [-2.664, -2.237, 7.04], [-2.664, -11.068, 7.04], [-1.367, -5.509, 7.7], [-1.367, -1.093, 7.7], [-1.367, -9.924, 7.7], [-4.099, -5.653, 7.851], [-4.099, -1.238, 7.851], [-4.099, -10.069, 7.851], [-4.099, -8.529, 8.078], [-4.099, -4.114, 8.078], [-4.099, -12.945, 8.078], [-5.369, -7.742, 8.639], [-5.369, -3.327, 8.639], [-5.369, -12.158, 8.639], [-2.829, -7.742, 8.64], [-2.829, -3.327, 8.64], [-2.829, -12.158, 8.64], [-1.366, -8.807, 9.202], [-1.366, -4.392, 9.202], [-1.366, -13.223, 9.202], [-4.098, -6.582, 9.635], [-4.098, -2.18, 9.657], [-4.098, -11.011, 9.636], [-0.085, -5.529, 10.207], [-0.084, -1.124, 10.229], [-0.088, -9.955, 10.18], [-2.647, -5.529, 10.207], [-2.648, -1.124, 10.229], [-2.646, -9.955, 10.18], [-1.366, -6.317, 10.813], [-1.366, -1.912, 10.849], [-1.367, -10.74, 10.805], [-1.367, -7.868, 10.916], [-1.366, -3.469, 10.964], [-1.366, -12.292, 10.953], [-4.099, -7.671, 11.155], [-4.098, -3.269, 11.203], [-4.098, -12.108, 11.18], [-5.418, -8.838, 11.733], [-5.426, -4.444, 11.802], [-5.427, -0.004, 11.808], [-2.779, -8.838, 11.733], [-2.77, -4.444, 11.803], [-2.769, -0.004, 11.808], [-1.366, -5.535, 12.361], [-1.366, -1.074, 12.384], [-1.367, -9.886, 12.294], [-4.098, -5.43, 12.557], [-4.098, -0.969, 12.597], [-4.099, -9.809, 12.474], [-4.1, -6.956, 12.735], [-4.097, -2.501, 12.738], [-4.098, -11.305, 12.696], [-5.421, -7.736, 13.326], [-5.434, -3.242, 13.342], [-5.428, -11.986, 13.335], [-2.779, -7.736, 13.327], [-2.759, -3.242, 13.342], [-2.768, -11.987, 13.335], [-1.368, -6.735, 13.634], [-1.364, -2.201, 13.73], [-1.366, -10.947, 13.639], [-5.477, -22.139, 15.383], [-5.481, -19.466, 15.661], [-5.386, -16.88, 15.464], [-5.487, -14.2, 15.592], [-5.386, -24.85, 15.506], [-8.204, -22.142, 15.384], [-8.201, -19.468, 15.66], [-8.227, -16.883, 15.47], [-8.192, -14.201, 15.592], [-8.272, -24.852, 15.507], [-6.83, -23.438, 17.303], [-6.838, -20.842, 17.38], [-6.838, -18.142, 17.391], [-6.834, -15.514, 17.376], [-6.835, -12.861, 17.4], [-4.099, -23.452, 17.323], [-4.106, -20.846, 17.399], [-4.106, -18.118, 17.432], [-4.102, -15.52, 17.387], [-4.103, -12.865, 17.464], [-5.469, -22.141, 19.272], [-5.469, -19.492, 19.272], [-5.469, -16.842, 19.272], [-5.469, -14.193, 19.272], [-5.469, -24.79, 19.272], [-8.201, -22.141, 19.272], [-8.201, -19.492, 19.272], [-8.201, -16.842, 19.272], [-8.201, -14.193, 19.272], [-8.201, -24.79, 19.272], [-6.835, -23.465, 21.167], [-6.835, -20.816, 21.167], [-6.835, -18.167, 21.167], [-6.835, -15.518, 21.167], [-6.835, -12.868, 21.167], [-4.103, -23.465, 21.167], [-4.103, -20.816, 21.167], [-4.103, -18.167, 21.167], [-4.103, -15.518, 21.167], [-4.103, -12.868, 21.167]]}, "notes_on_the_results": {"warnings": ["The ceramic's top, from which the height is taken, is at its highest Al, and 0.39 Å above the bare face's. Of the atoms in its outer 1 Å, 3 of 3 Al have risen by 0.32 to 0.41 Å. The rest have kept their heights within 0.1 Å."]}, "run_times": ["search of a film's placings with PET-MAD (124 atoms): 106 s on 16 vCPUs (AMD EPYC).", "r²SCAN+rVV10 relaxation of a slab, 5 runs (40 to 124 atoms): 20 to 349 s each on 16 vCPUs (AMD EPYC, Intel Xeon).", "r²SCAN+rVV10 levels of a slab (124 atoms): 104 s on 16 vCPUs (Intel Xeon)."]}